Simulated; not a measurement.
{"formula": "Cs2SnBr6", "space_group": "Fm-3m", "property": "the band gap in LAK, TASK, mTASK or HLE17, semilocal stand-ins for a hybrid", "method": {"name": "a meta-GGA made for gaps, starting from the crystal as relaxed in r²SCAN+rVV10", "program": "VASP 6.6.1", "settings": {"functional": "mTASK"}, "run_in": "mTASK", "in_general": "Each meta-GGA is self-consistent on the ground state's structure and magnetic order, without spin–orbit coupling. Against measured gaps, our mean signed errors for s–p semiconductors and for insulators over 4.5 eV were: TASK +0.1 and −0.5 eV, mTASK +0.4 and +0.5, LAK −0.2 and −2.4, HLE17 −0.3 and −1.7, and r²SCAN −0.6 and −2.5. All were low for oxides with empty d shells, and TASK averaged −0.7 in oxides and fluorides. VASP gives the levels, and our own scripts find the band edges. Any check in GPAW calls Libxc through a wrapper of our own for LAK and HLE17, and makes some of its PAW files afresh."}, "structure": {"cell": {"a": 10.778}, "sites": [["Cs", "8c", 0.25, 0.25, 0.25], ["Sn", "4a", 0, 0, 0], ["Br", "24e", 0.2434, 0, 0]], "relaxed_in": "r²SCAN+rVV10", "starting_structure": "a calculated one from the Materials Project"}, "values": {"band_gap_in_mTASK_in_eV": 2.65, "excess_of_the_least_direct_gap_over_the_band_gap_in_mTASK_in_eV": 0}, "notes_on_the_results": {"notes": ["Band gap in mTASK, by VASP, on the structure that r²SCAN+rVV10 gave: 2.65 eV, direct, at Γ.", "Band gap in r²SCAN+rVV10 itself, by our DFT code in the ground state: 1.66 eV, direct, at Γ."]}, "run_times": {"this_calculation": ["VASP, mTASK ground state and band-edge search (9 atoms, 3×3×3 k-mesh): 67 s on 16 vCPUs (Intel Xeon)."]}}